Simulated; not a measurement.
{"material": "amorphous LaPO₄ on 4H-SiC", "family": "amorphous insulators on GaN and silicon carbide", "design": {"channel": "4H-SiC", "host": "La", "guest": "P", "share": 0.5, "nitrogen": 0}, "what": "one periodic stack of amorphous LaPO₄ and 4H-SiC(0001), with two interfaces", "formula": "La16C120H24O76P16Si120", "method": "Quenched from the melt with the learned potential PET-MAD, and partly relaxed in r²SCAN with the channel's inner planes held. The barriers use this stack's line-up, HSE06 edges for the channel, and dielectric-dependent PBE0 edges for the vibrating glass. The channel is two mirrored halves, whose backs are capped with hydrogen and face each other across a gap.", "check_against_measurements": {"summary": "Barriers for holes were compared with 18 photoemission values from three groups, mostly of simple oxides on GaN. A change of insulator within one group's values was 0.63 eV off, against 1.03 eV for predicting no change, but among the metal oxides alone it was hardly better than predicting no change. Barriers for electrons failed the same check (1.6 eV off, no better than no change), and oxynitrides, the interface's own dipole and the other properties are unchecked.", "properties": {"barrier for holes": {"bar": "missed, with an error in a change of 0.63 eV, where 0.5 was allowed and predicting no change gives 1.03", "least_change_taken_as_resolved": "0.65 eV"}}, "failed": {"barrier for electrons": "an error in a change of 1.63 eV, against a bar of 0.50 and 1.60 for predicting no change"}}, "known_limit": "Against 12 measured cases on GaN and SiC, ten of this method's conduction edges were within about 0.8 eV, as often high as low. MgO's was about 3 eV too low, and that of an oxide of Al and Ti 1.5 eV too high. So a change in the barrier for electrons between insulators was no better than predicting none.", "caveats": ["By our own rule, a cell is partly crystallised if its cations' strongest Bragg peak is over half a perfect crystal's. Glassy ones have 0.15 to 0.4 of it, and some lie between.", "The hybrid's gaps of these glasses can miss those of real films by about 2 eV either way. Silica's is 9.9 eV against a measured 8.9 (Afanas'ev and Stesmans, 2000), and MgO's barriers on GaN are 2.3 eV for holes and 0.1 for electrons, against a measured 1.2 and 2.8 (Supardan and colleagues, 2019)."], "quench_ps": 14.1, "partly_crystallised": false, "strongest_bragg_peak_of_the_cations": 0.246, "barriers_ev": {"electrons": 2.217, "holes": 2.142}, "r2scan_gap_at_one_k_point_ev": 2.719, "largest_force_left_ev_angstrom": 0.079, "structure_from_learned_potential": {"lattice_angstrom": [[9.228, 5.328, 0.0], [-9.228, 5.328, 0.0], [0.0, 0.0, 45.776]], "sites_fractional": [["Si", 0.9957, 0.4993, 0.5955], ["Si", 0.1634, 0.827, 0.5992], ["Si", 0.9977, 0.9973, 0.5975], ["Si", 0.1605, 0.3378, 0.5964], ["Si", 0.3388, 0.6686, 0.5992], ["Si", 0.3225, 0.1596, 0.5987], ["Si", 0.4903, 0.4911, 0.5993], ["Si", 0.6598, 0.8314, 0.5984], ["Si", 0.4942, 0.0045, 0.6001], ["Si", 0.6627, 0.3343, 0.6009], ["Si", 0.8294, 0.6685, 0.599], ["Si", 0.8313, 0.1684, 0.5968], ["C", 0.1678, 0.6632, 0.5851], ["C", 0.3265, 0.9973, 0.5848], ["C", 0.1616, 0.1691, 0.5851], ["C", 0.3297, 0.5001, 0.5845], ["C", 0.4976, 0.8373, 0.5852], ["C", 0.4946, 0.3263, 0.586], ["C", 0.6593, 0.6635, 0.5857], ["C", 0.8298, 0.9983, 0.586], ["C", 0.6648, 0.169, 0.586], ["C", 0.8282, 0.4999, 0.5853], ["C", 0.9984, 0.8323, 0.5846], ["C", 0.9949, 0.3328, 0.5826], ["Si", 0.1676, 0.6664, 0.5436], ["Si", 0.3322, 0.9996, 0.5438], ["Si", 0.1663, 0.1671, 0.5434], ["Si", 0.3329, 0.5005, 0.5434], ["Si", 0.4991, 0.8339, 0.5438], ["Si", 0.4994, 0.3316, 0.5442], ["Si", 0.6651, 0.666, 0.5441], ["Si", 0.8324, 0.9992, 0.5436], ["Si", 0.666, 0.1676, 0.544], ["Si", 0.8317, 0.4996, 0.5437], ["Si", 1.0, 0.8332, 0.5436], ["Si", 0.9993, 0.3334, 0.5422], ["C", 0.1667, 0.5, 0.53], ["C", 0.3333, 0.8333, 0.53], ["C", 0.1667, 1.0, 0.53], ["C", 0.3333, 0.3333, 0.53], ["C", 0.5, 0.6667, 0.53], ["C", 0.5, 0.1667, 0.53], ["C", 0.6667, 0.5, 0.53], ["C", 0.8333, 0.8333, 0.53], ["C", 0.6667, 1.0, 0.53], ["C", 0.8333, 0.3333, 0.53], ["C", 0.0, 0.6667, 0.53], ["C", 0.0, 0.1667, 0.53], ["Si", 0.1667, 0.5, 0.4887], ["Si", 0.3333, 0.8333, 0.4887], ["Si", 0.1667, 1.0, 0.4887], ["Si", 0.3333, 0.3333, 0.4887], ["Si", 0.5, 0.6667, 0.4887], ["Si", 0.5, 0.1667, 0.4887], ["Si", 0.6667, 0.5, 0.4887], ["Si", 0.8333, 0.8333, 0.4887], ["Si", 0.6667, 1.0, 0.4887], ["Si", 0.8333, 0.3333, 0.4887], ["Si", 0.0, 0.6667, 0.4887], ["Si", 0.0, 0.1667, 0.4887], ["C", 0.1667, 0.6667, 0.4749], ["C", 0.3333, 0.0, 0.4749], ["C", 0.1667, 0.1667, 0.4749], ["C", 0.3333, 0.5, 0.4749], ["C", 0.5, 0.8333, 0.4749], ["C", 0.5, 0.3333, 0.4749], ["C", 0.6667, 0.6667, 0.4749], ["C", 0.8333, 0.0, 0.4749], ["C", 0.6667, 0.1667, 0.4749], ["C", 0.8333, 0.5, 0.4749], ["C", 0.0, 0.8333, 0.4749], ["C", 0.0, 0.3333, 0.4749], ["Si", 0.1667, 0.6667, 0.4336], ["Si", 0.3333, 0.0, 0.4336], ["Si", 0.1667, 0.1667, 0.4336], ["Si", 0.3333, 0.5, 0.4336], ["Si", 0.5, 0.8333, 0.4336], ["Si", 0.5, 0.3333, 0.4336], ["Si", 0.6667, 0.6667, 0.4336], ["Si", 0.8333, 0.0, 0.4336], ["Si", 0.6667, 0.1667, 0.4336], ["Si", 0.8333, 0.5, 0.4336], ["Si", 0.0, 0.8333, 0.4336], ["Si", 0.0, 0.3333, 0.4336], ["C", 1.0, 0.5, 0.42], ["C", 0.1667, 0.8333, 0.42], ["C", 0.0, 0.0, 0.42], ["C", 0.1667, 0.3333, 0.42], ["C", 0.3333, 0.6667, 0.42], ["C", 0.3333, 0.1667, 0.42], ["C", 0.5, 0.5, 0.42], ["C", 0.6667, 0.8333, 0.42], ["C", 0.5, 1.0, 0.42], ["C", 0.6667, 0.3333, 0.42], ["C", 0.8333, 0.6667, 0.42], ["C", 0.8333, 0.1667, 0.42], ["Si", 1.0, 0.5, 0.3786], ["Si", 0.1667, 0.8333, 0.3786], ["Si", 0.0, 0.0, 0.3786], ["Si", 0.1667, 0.3333, 0.3786], ["Si", 0.3333, 0.6667, 0.3786], ["Si", 0.3333, 0.1667, 0.3786], ["Si", 0.5, 0.5, 0.3786], ["Si", 0.6667, 0.8333, 0.3786], ["Si", 0.5, 1.0, 0.3786], ["Si", 0.6667, 0.3333, 0.3786], ["Si", 0.8333, 0.6667, 0.3786], ["Si", 0.8333, 0.1667, 0.3786], ["C", 0.1667, 0.6667, 0.3649], ["C", 0.3333, 0.0, 0.3649], ["C", 0.1667, 0.1667, 0.3649], ["C", 0.3333, 0.5, 0.3649], ["C", 0.5, 0.8333, 0.3649], ["C", 0.5, 0.3333, 0.3649], ["C", 0.6667, 0.6667, 0.3649], ["C", 0.8333, 0.0, 0.3649], ["C", 0.6667, 0.1667, 0.3649], ["C", 0.8333, 0.5, 0.3649], ["C", 0.0, 0.8333, 0.3649], ["C", 0.0, 0.3333, 0.3649], ["H", 0.1667, 0.6667, 0.3415], ["H", 0.3333, 0.0, 0.3415], ["H", 0.1667, 0.1667, 0.3415], ["H", 0.3333, 0.5, 0.3415], ["H", 0.5, 0.8333, 0.3415], ["H", 0.5, 0.3333, 0.3415], ["H", 0.6667, 0.6667, 0.3415], ["H", 0.8333, 0.0, 0.3415], ["H", 0.6667, 0.1667, 0.3415], ["H", 0.8333, 0.5, 0.3415], ["H", 0.0, 0.8333, 0.3415], ["H", 0.0, 0.3333, 0.3415], ["Si", 0.9996, 0.499, 0.998], ["Si", 0.1715, 0.8399, 0.0042], ["Si", 0.0046, 0.0037, 0.9981], ["Si", 0.1706, 0.3393, 0.9993], ["Si", 0.3402, 0.6728, 0.9999], ["Si", 0.3356, 0.1709, 0.0024], ["Si", 0.5017, 0.499, 0.0003], ["Si", 0.6669, 0.8339, 0.0003], ["Si", 0.5014, 0.0078, 0.0019], ["Si", 0.6712, 0.3392, 0.9987], ["Si", 0.841, 0.6709, 0.9983], ["Si", 0.8375, 0.1685, 0.9977], ["C", 0.1693, 0.668, 0.0123], ["C", 0.3369, 0.0055, 0.0162], ["C", 0.1688, 0.1707, 0.0136], ["C", 0.337, 0.5058, 0.0135], ["C", 0.5028, 0.8395, 0.0136], ["C", 0.5033, 0.3339, 0.0142], ["C", 0.6709, 0.669, 0.0129], ["C", 0.8353, 0.0009, 0.0121], ["C", 0.671, 0.1708, 0.0126], ["C", 0.8369, 0.5034, 0.0131], ["C", 0.003, 0.8374, 0.0137], ["C", 0.0014, 0.335, 0.0129], ["Si", 0.1666, 0.6656, 0.0548], ["Si", 0.3342, 0.0014, 0.0566], ["Si", 0.1667, 0.1674, 0.0549], ["Si", 0.3337, 0.501, 0.0549], ["Si", 0.5006, 0.8343, 0.0553], ["Si", 0.5008, 0.3335, 0.0553], ["Si", 0.6679, 0.6671, 0.0546], ["Si", 0.8339, 0.0003, 0.0543], ["Si", 0.668, 0.1679, 0.0546], ["Si", 0.8338, 0.5004, 0.0545], ["Si", 0.9996, 0.8339, 0.0551], ["Si", 0.9997, 0.3334, 0.0544], ["C", 0.1667, 0.5, 0.0686], ["C", 0.3333, 0.8333, 0.0686], ["C", 0.1667, 1.0, 0.0686], ["C", 0.3333, 0.3333, 0.0686], ["C", 0.5, 0.6667, 0.0686], ["C", 0.5, 0.1667, 0.0686], ["C", 0.6667, 0.5, 0.0686], ["C", 0.8333, 0.8333, 0.0686], ["C", 0.6667, 1.0, 0.0686], ["C", 0.8333, 0.3333, 0.0686], ["C", 0.0, 0.6667, 0.0686], ["C", 0.0, 0.1667, 0.0686], ["Si", 0.1667, 0.5, 0.11], ["Si", 0.3333, 0.8333, 0.11], ["Si", 0.1667, 1.0, 0.11], ["Si", 0.3333, 0.3333, 0.11], ["Si", 0.5, 0.6667, 0.11], ["Si", 0.5, 0.1667, 0.11], ["Si", 0.6667, 0.5, 0.11], ["Si", 0.8333, 0.8333, 0.11], ["Si", 0.6667, 1.0, 0.11], ["Si", 0.8333, 0.3333, 0.11], ["Si", 0.0, 0.6667, 0.11], ["Si", 0.0, 0.1667, 0.11], ["C", 0.1667, 0.6667, 0.1238], ["C", 0.3333, 0.0, 0.1238], ["C", 0.1667, 0.1667, 0.1238], ["C", 0.3333, 0.5, 0.1238], ["C", 0.5, 0.8333, 0.1238], ["C", 0.5, 0.3333, 0.1238], ["C", 0.6667, 0.6667, 0.1238], ["C", 0.8333, 0.0, 0.1238], ["C", 0.6667, 0.1667, 0.1238], ["C", 0.8333, 0.5, 0.1238], ["C", 0.0, 0.8333, 0.1238], ["C", 0.0, 0.3333, 0.1238], ["Si", 0.1667, 0.6667, 0.165], ["Si", 0.3333, 0.0, 0.165], ["Si", 0.1667, 0.1667, 0.165], ["Si", 0.3333, 0.5, 0.165], ["Si", 0.5, 0.8333, 0.165], ["Si", 0.5, 0.3333, 0.165], ["Si", 0.6667, 0.6667, 0.165], ["Si", 0.8333, 0.0, 0.165], ["Si", 0.6667, 0.1667, 0.165], ["Si", 0.8333, 0.5, 0.165], ["Si", 0.0, 0.8333, 0.165], ["Si", 0.0, 0.3333, 0.165], ["C", 1.0, 0.5, 0.1786], ["C", 0.1667, 0.8333, 0.1786], ["C", 0.0, 0.0, 0.1786], ["C", 0.1667, 0.3333, 0.1786], ["C", 0.3333, 0.6667, 0.1786], ["C", 0.3333, 0.1667, 0.1786], ["C", 0.5, 0.5, 0.1786], ["C", 0.6667, 0.8333, 0.1786], ["C", 0.5, 1.0, 0.1786], ["C", 0.6667, 0.3333, 0.1786], ["C", 0.8333, 0.6667, 0.1786], ["C", 0.8333, 0.1667, 0.1786], ["Si", 1.0, 0.5, 0.22], ["Si", 0.1667, 0.8333, 0.22], ["Si", 0.0, 0.0, 0.22], ["Si", 0.1667, 0.3333, 0.22], ["Si", 0.3333, 0.6667, 0.22], ["Si", 0.3333, 0.1667, 0.22], ["Si", 0.5, 0.5, 0.22], ["Si", 0.6667, 0.8333, 0.22], ["Si", 0.5, 1.0, 0.22], ["Si", 0.6667, 0.3333, 0.22], ["Si", 0.8333, 0.6667, 0.22], ["Si", 0.8333, 0.1667, 0.22], ["C", 0.1667, 0.6667, 0.2338], ["C", 0.3333, 0.0, 0.2338], ["C", 0.1667, 0.1667, 0.2338], ["C", 0.3333, 0.5, 0.2338], ["C", 0.5, 0.8333, 0.2338], ["C", 0.5, 0.3333, 0.2338], ["C", 0.6667, 0.6667, 0.2338], ["C", 0.8333, 0.0, 0.2338], ["C", 0.6667, 0.1667, 0.2338], ["C", 0.8333, 0.5, 0.2338], ["C", 0.0, 0.8333, 0.2338], ["C", 0.0, 0.3333, 0.2338], ["H", 0.1667, 0.6667, 0.2572], ["H", 0.3333, 0.0, 0.2572], ["H", 0.1667, 0.1667, 0.2572], ["H", 0.3333, 0.5, 0.2572], ["H", 0.5, 0.8333, 0.2572], ["H", 0.5, 0.3333, 0.2572], ["H", 0.6667, 0.6667, 0.2572], ["H", 0.8333, 0.0, 0.2572], ["H", 0.6667, 0.1667, 0.2572], ["H", 0.8333, 0.5, 0.2572], ["H", 0.0, 0.8333, 0.2572], ["H", 0.0, 0.3333, 0.2572], ["La", 0.7985, 0.994, 0.8002], ["O", 0.6475, 0.8364, 0.6347], ["O", 0.4647, 0.2492, 0.8517], ["O", 0.1441, 0.9545, 0.6748], ["O", 0.0517, 0.5074, 0.8569], ["La", 0.4089, 0.0109, 0.6817], ["O", 0.6736, 0.5543, 0.8242], ["O", 0.2008, 0.8706, 0.9679], ["O", 0.5341, 0.4793, 0.881], ["P", 0.1402, 0.0662, 0.6554], ["O", 0.2124, 0.613, 0.9013], ["O", 0.3977, 0.8406, 0.856], ["O", 0.6122, 0.8068, 0.7311], ["O", 0.7078, 0.7442, 0.7874], ["P", 0.2761, 0.8343, 0.8382], ["O", 0.5197, 0.874, 0.9207], ["O", 0.1528, 0.4146, 0.7203], ["O", 0.4895, 0.6405, 0.8228], ["O", 0.4739, 0.2858, 0.6776], ["O", 0.1924, 0.8385, 0.7219], ["O", 0.3129, 0.2343, 0.8933], ["O", 0.1973, 0.3052, 0.7643], ["O", 0.6675, 0.3472, 0.6375], ["P", 0.9863, 0.3397, 0.6465], ["O", 0.5105, 0.4927, 0.7822], ["O", 0.8384, 0.1701, 0.9621], ["O", 0.4966, 0.6381, 0.9247], ["O", 0.3747, 0.672, 0.6357], ["P", 0.6119, 0.9377, 0.744], ["La", 0.1103, 0.1884, 0.9288], ["P", 0.2658, 0.4493, 0.7432], ["P", 0.5954, 0.613, 0.805], ["O", 0.4725, 0.0158, 0.9647], ["La", 0.1975, 0.0748, 0.8523], ["O", 0.8728, 0.5395, 0.9035], ["P", 0.4744, 0.3151, 0.8822], ["O", 0.1474, 0.816, 0.8574], ["O", 0.86, 0.1986, 0.6331], ["La", 0.6629, 0.6091, 0.7356], ["O", 0.3231, 0.9782, 0.8208], ["La", 0.7896, 0.2887, 0.927], ["O", 0.4885, 0.0241, 0.6343], ["La", 0.9793, 0.6871, 0.6692], ["O", 0.9775, 0.0295, 0.8841], ["O", 0.9972, 0.5815, 0.7207], ["La", 0.6609, 0.5414, 0.9305], ["O", 0.1319, 0.3529, 0.6331], ["La", 0.3333, 0.4152, 0.6757], ["O", 0.1367, 0.1805, 0.6735], ["La", 0.4949, 0.7043, 0.8756], ["P", 0.8551, 0.9021, 0.8669], ["O", 0.3118, 0.1413, 0.7707], ["O", 0.9734, 0.4112, 0.7823], ["O", 0.9218, 0.7628, 0.7213], ["O", 0.7822, 0.7598, 0.8845], ["La", 0.8866, 0.6114, 0.8546], ["P", 0.5173, 0.7565, 0.6567], ["O", 0.6769, 0.3454, 0.9631], ["P", 0.2002, 0.1787, 0.7825], ["O", 0.1766, 0.3438, 0.9643], ["O", 0.5392, 0.6526, 0.6751], ["La", 0.5699, 0.3106, 0.7972], ["P", 0.5042, 0.7626, 0.9426], ["O", 0.4013, 0.4626, 0.7282], ["O", 0.8113, 0.4016, 0.8242], ["O", 0.6684, 0.2316, 0.6861], ["O", 0.9988, 0.5006, 0.9622], ["O", 0.4993, 0.4816, 0.9659], ["O", 0.0154, 0.01, 0.963], ["P", 0.866, 0.3164, 0.8062], ["O", 0.2504, 0.4602, 0.8658], ["O", 0.9329, 0.8827, 0.8399], ["O", 0.3312, 0.1453, 0.9648], ["O", 0.503, 0.9784, 0.73], ["O", 0.6392, 0.8202, 0.9637], ["O", 0.9811, 0.3524, 0.6782], ["O", 0.0457, 0.0556, 0.7837], ["O", 0.6918, 0.4045, 0.7534], ["O", 0.726, 0.1917, 0.7928], ["P", 0.0376, 0.7308, 0.7341], ["O", 0.2802, 0.1335, 0.6347], ["La", 0.8458, 0.3337, 0.7313], ["O", 0.3643, 0.7015, 0.9629], ["O", 0.4561, 0.4595, 0.633], ["P", 0.6357, 0.3427, 0.6719], ["O", 0.8592, 0.6775, 0.9628], ["O", 0.0511, 0.7394, 0.7671], ["O", 0.2489, 0.2497, 0.8132], ["O", 0.5734, 0.2918, 0.9033], ["La", 0.0755, 0.6882, 0.9297], ["P", 0.3318, 0.0086, 0.9525], ["O", 0.7308, 0.4925, 0.6853], ["O", 0.1589, 0.8019, 0.6336], ["O", 0.7356, 0.9291, 0.8548], ["La", 0.204, 0.4773, 0.8131], ["O", 0.7673, 0.07, 0.7446], ["O", 0.2284, 0.718, 0.8139], ["O", 0.2933, 0.5701, 0.7644], ["O", 0.5564, 0.9042, 0.7766], ["O", 0.9441, 0.2484, 0.8226], ["O", 0.4942, 0.8562, 0.6757], ["La", 0.3124, 0.883, 0.7697], ["O", 0.9866, 0.4759, 0.6323], ["P", 0.1312, 0.4785, 0.8817], ["O", 0.0278, 0.3452, 0.9004], ["O", 0.2961, 0.9793, 0.9211], ["O", 0.8333, 0.6736, 0.6338], ["O", 0.0071, 0.9994, 0.634]]}, "structure_after_r2scan": {"lattice_angstrom": [[9.228, 5.328, 0.0], [-9.228, 5.328, 0.0], [0.0, 0.0, 45.776]], "sites_fractional": [["Si", 0.9961, 0.4982, 0.596], ["Si", 0.1636, 0.8258, 0.5993], ["Si", 0.9981, 0.9955, 0.5978], ["Si", 0.1615, 0.3365, 0.5964], ["Si", 0.3385, 0.6671, 0.5988], ["Si", 0.3232, 0.1593, 0.5989], ["Si", 0.4903, 0.4897, 0.5993], ["Si", 0.6597, 0.8302, 0.5985], ["Si", 0.4943, 0.0032, 0.6005], ["Si", 0.663, 0.3331, 0.6011], ["Si", 0.8293, 0.667, 0.5993], ["Si", 0.8317, 0.1671, 0.5972], ["C", 0.1675, 0.662, 0.5851], ["C", 0.3269, 0.9966, 0.585], ["C", 0.1617, 0.1675, 0.5852], ["C", 0.3301, 0.499, 0.5843], ["C", 0.4978, 0.8363, 0.5851], ["C", 0.4953, 0.3255, 0.586], ["C", 0.6597, 0.6628, 0.5858], ["C", 0.8303, 0.9973, 0.5863], ["C", 0.6652, 0.1678, 0.5862], ["C", 0.8287, 0.4987, 0.5855], ["C", 0.9983, 0.8311, 0.5846], ["C", 0.9953, 0.3318, 0.5828], ["Si", 0.1676, 0.6661, 0.5437], ["Si", 0.3322, 0.9994, 0.5441], ["Si", 0.1662, 0.1668, 0.5435], ["Si", 0.3329, 0.5002, 0.5434], ["Si", 0.4991, 0.8338, 0.5439], ["Si", 0.4995, 0.3313, 0.5443], ["Si", 0.6651, 0.6657, 0.5443], ["Si", 0.8325, 0.999, 0.5439], ["Si", 0.6661, 0.1673, 0.5443], ["Si", 0.8318, 0.4994, 0.5439], ["Si", 1.0, 0.8329, 0.5438], ["Si", 0.9992, 0.3332, 0.5424], ["C", 0.1667, 0.5, 0.53], ["C", 0.3333, 0.8333, 0.53], ["C", 0.1667, 1.0, 0.53], ["C", 0.3333, 0.3333, 0.53], ["C", 0.5, 0.6667, 0.53], ["C", 0.5, 0.1667, 0.53], ["C", 0.6667, 0.5, 0.53], ["C", 0.8333, 0.8333, 0.53], ["C", 0.6667, 1.0, 0.53], ["C", 0.8333, 0.3333, 0.53], ["C", 0.0, 0.6667, 0.53], ["C", 0.0, 0.1667, 0.53], ["Si", 0.1667, 0.5, 0.4887], ["Si", 0.3333, 0.8333, 0.4887], ["Si", 0.1667, 1.0, 0.4887], ["Si", 0.3333, 0.3333, 0.4887], ["Si", 0.5, 0.6667, 0.4887], ["Si", 0.5, 0.1667, 0.4887], ["Si", 0.6667, 0.5, 0.4887], ["Si", 0.8333, 0.8333, 0.4887], ["Si", 0.6667, 1.0, 0.4887], ["Si", 0.8333, 0.3333, 0.4887], ["Si", 0.0, 0.6667, 0.4887], ["Si", 0.0, 0.1667, 0.4887], ["C", 0.1667, 0.6667, 0.4749], ["C", 0.3333, 0.0, 0.4749], ["C", 0.1667, 0.1667, 0.4749], ["C", 0.3333, 0.5, 0.4749], ["C", 0.5, 0.8333, 0.4749], ["C", 0.5, 0.3333, 0.4749], ["C", 0.6667, 0.6667, 0.4749], ["C", 0.8333, 0.0, 0.4749], ["C", 0.6667, 0.1667, 0.4749], ["C", 0.8333, 0.5, 0.4749], ["C", 0.0, 0.8333, 0.4749], ["C", 0.0, 0.3333, 0.4749], ["Si", 0.1667, 0.6667, 0.4336], ["Si", 0.3333, 0.0, 0.4336], ["Si", 0.1667, 0.1667, 0.4336], ["Si", 0.3333, 0.5, 0.4336], ["Si", 0.5, 0.8333, 0.4336], ["Si", 0.5, 0.3333, 0.4336], ["Si", 0.6667, 0.6667, 0.4336], ["Si", 0.8333, 0.0, 0.4336], ["Si", 0.6667, 0.1667, 0.4336], ["Si", 0.8333, 0.5, 0.4336], ["Si", 0.0, 0.8333, 0.4336], ["Si", 0.0, 0.3333, 0.4336], ["C", 1.0, 0.5, 0.42], ["C", 0.1667, 0.8333, 0.42], ["C", 0.0, 0.0, 0.42], ["C", 0.1667, 0.3333, 0.42], ["C", 0.3333, 0.6667, 0.42], ["C", 0.3333, 0.1667, 0.42], ["C", 0.5, 0.5, 0.42], ["C", 0.6667, 0.8333, 0.42], ["C", 0.5, 1.0, 0.42], ["C", 0.6667, 0.3333, 0.42], ["C", 0.8333, 0.6667, 0.42], ["C", 0.8333, 0.1667, 0.42], ["Si", 1.0, 0.5, 0.3786], ["Si", 0.1667, 0.8333, 0.3786], ["Si", 0.0, 0.0, 0.3786], ["Si", 0.1667, 0.3333, 0.3786], ["Si", 0.3333, 0.6667, 0.3786], ["Si", 0.3333, 0.1667, 0.3786], ["Si", 0.5, 0.5, 0.3786], ["Si", 0.6667, 0.8333, 0.3786], ["Si", 0.5, 1.0, 0.3786], ["Si", 0.6667, 0.3333, 0.3786], ["Si", 0.8333, 0.6667, 0.3786], ["Si", 0.8333, 0.1667, 0.3786], ["C", 0.1667, 0.6667, 0.3649], ["C", 0.3333, 0.0, 0.3649], ["C", 0.1667, 0.1667, 0.3649], ["C", 0.3333, 0.5, 0.3649], ["C", 0.5, 0.8333, 0.3649], ["C", 0.5, 0.3333, 0.3649], ["C", 0.6667, 0.6667, 0.3649], ["C", 0.8333, 0.0, 0.3649], ["C", 0.6667, 0.1667, 0.3649], ["C", 0.8333, 0.5, 0.3649], ["C", 0.0, 0.8333, 0.3649], ["C", 0.0, 0.3333, 0.3649], ["H", 0.1667, 0.6667, 0.3415], ["H", 0.3333, 0.0, 0.3415], ["H", 0.1667, 0.1667, 0.3415], ["H", 0.3333, 0.5, 0.3415], ["H", 0.5, 0.8333, 0.3415], ["H", 0.5, 0.3333, 0.3415], ["H", 0.6667, 0.6667, 0.3415], ["H", 0.8333, 0.0, 0.3415], ["H", 0.6667, 0.1667, 0.3415], ["H", 0.8333, 0.5, 0.3415], ["H", 0.0, 0.8333, 0.3415], ["H", 0.0, 0.3333, 0.3415], ["Si", 0.0001, 0.4976, 0.9983], ["Si", 0.1707, 0.8377, 0.0041], ["Si", 0.0041, 0.0021, 0.9984], ["Si", 0.1705, 0.3369, 0.9992], ["Si", 0.3409, 0.6705, 0.9999], ["Si", 0.3353, 0.1689, 0.0024], ["Si", 0.5033, 0.4979, 0.0], ["Si", 0.6673, 0.8332, 0.0005], ["Si", 0.5014, 0.0058, 0.0021], ["Si", 0.6719, 0.3375, 0.9987], ["Si", 0.8412, 0.6698, 0.9986], ["Si", 0.8371, 0.167, 0.9982], ["C", 0.1702, 0.6671, 0.0123], ["C", 0.3364, 0.0035, 0.0161], ["C", 0.1691, 0.1691, 0.0137], ["C", 0.3375, 0.5037, 0.0133], ["C", 0.5026, 0.8379, 0.0138], ["C", 0.5033, 0.3322, 0.0141], ["C", 0.6711, 0.6684, 0.0131], ["C", 0.8352, 0.9996, 0.0125], ["C", 0.6706, 0.1692, 0.0128], ["C", 0.8371, 0.502, 0.0133], ["C", 0.0034, 0.8363, 0.014], ["C", 0.002, 0.3338, 0.0131], ["Si", 0.1667, 0.6654, 0.0547], ["Si", 0.334, 0.0011, 0.0564], ["Si", 0.1667, 0.1671, 0.0548], ["Si", 0.3338, 0.5007, 0.0546], ["Si", 0.5005, 0.834, 0.0552], ["Si", 0.5008, 0.3331, 0.0551], ["Si", 0.6679, 0.6669, 0.0545], ["Si", 0.8339, 0.9999, 0.0543], ["Si", 0.6678, 0.1675, 0.0546], ["Si", 0.8337, 0.5, 0.0544], ["Si", 0.9996, 0.8337, 0.055], ["Si", 0.9998, 0.3332, 0.0543], ["C", 0.1667, 0.5, 0.0686], ["C", 0.3333, 0.8333, 0.0686], ["C", 0.1667, 1.0, 0.0686], ["C", 0.3333, 0.3333, 0.0686], ["C", 0.5, 0.6667, 0.0686], ["C", 0.5, 0.1667, 0.0686], ["C", 0.6667, 0.5, 0.0686], ["C", 0.8333, 0.8333, 0.0686], ["C", 0.6667, 1.0, 0.0686], ["C", 0.8333, 0.3333, 0.0686], ["C", 0.0, 0.6667, 0.0686], ["C", 0.0, 0.1667, 0.0686], ["Si", 0.1667, 0.5, 0.11], ["Si", 0.3333, 0.8333, 0.11], ["Si", 0.1667, 1.0, 0.11], ["Si", 0.3333, 0.3333, 0.11], ["Si", 0.5, 0.6667, 0.11], ["Si", 0.5, 0.1667, 0.11], ["Si", 0.6667, 0.5, 0.11], ["Si", 0.8333, 0.8333, 0.11], ["Si", 0.6667, 1.0, 0.11], ["Si", 0.8333, 0.3333, 0.11], ["Si", 0.0, 0.6667, 0.11], ["Si", 0.0, 0.1667, 0.11], ["C", 0.1667, 0.6667, 0.1238], ["C", 0.3333, 0.0, 0.1238], ["C", 0.1667, 0.1667, 0.1238], ["C", 0.3333, 0.5, 0.1238], ["C", 0.5, 0.8333, 0.1238], ["C", 0.5, 0.3333, 0.1238], ["C", 0.6667, 0.6667, 0.1238], ["C", 0.8333, 0.0, 0.1238], ["C", 0.6667, 0.1667, 0.1238], ["C", 0.8333, 0.5, 0.1238], ["C", 0.0, 0.8333, 0.1238], ["C", 0.0, 0.3333, 0.1238], ["Si", 0.1667, 0.6667, 0.165], ["Si", 0.3333, 0.0, 0.165], ["Si", 0.1667, 0.1667, 0.165], ["Si", 0.3333, 0.5, 0.165], ["Si", 0.5, 0.8333, 0.165], ["Si", 0.5, 0.3333, 0.165], ["Si", 0.6667, 0.6667, 0.165], ["Si", 0.8333, 0.0, 0.165], ["Si", 0.6667, 0.1667, 0.165], ["Si", 0.8333, 0.5, 0.165], ["Si", 0.0, 0.8333, 0.165], ["Si", 0.0, 0.3333, 0.165], ["C", 1.0, 0.5, 0.1786], ["C", 0.1667, 0.8333, 0.1786], ["C", 0.0, 0.0, 0.1786], ["C", 0.1667, 0.3333, 0.1786], ["C", 0.3333, 0.6667, 0.1786], ["C", 0.3333, 0.1667, 0.1786], ["C", 0.5, 0.5, 0.1786], ["C", 0.6667, 0.8333, 0.1786], ["C", 0.5, 1.0, 0.1786], ["C", 0.6667, 0.3333, 0.1786], ["C", 0.8333, 0.6667, 0.1786], ["C", 0.8333, 0.1667, 0.1786], ["Si", 1.0, 0.5, 0.22], ["Si", 0.1667, 0.8333, 0.22], ["Si", 0.0, 0.0, 0.22], ["Si", 0.1667, 0.3333, 0.22], ["Si", 0.3333, 0.6667, 0.22], ["Si", 0.3333, 0.1667, 0.22], ["Si", 0.5, 0.5, 0.22], ["Si", 0.6667, 0.8333, 0.22], ["Si", 0.5, 1.0, 0.22], ["Si", 0.6667, 0.3333, 0.22], ["Si", 0.8333, 0.6667, 0.22], ["Si", 0.8333, 0.1667, 0.22], ["C", 0.1667, 0.6667, 0.2338], ["C", 0.3333, 0.0, 0.2338], ["C", 0.1667, 0.1667, 0.2338], ["C", 0.3333, 0.5, 0.2338], ["C", 0.5, 0.8333, 0.2338], ["C", 0.5, 0.3333, 0.2338], ["C", 0.6667, 0.6667, 0.2338], ["C", 0.8333, 0.0, 0.2338], ["C", 0.6667, 0.1667, 0.2338], ["C", 0.8333, 0.5, 0.2338], ["C", 0.0, 0.8333, 0.2338], ["C", 0.0, 0.3333, 0.2338], ["H", 0.1667, 0.6667, 0.2572], ["H", 0.3333, 0.0, 0.2572], ["H", 0.1667, 0.1667, 0.2572], ["H", 0.3333, 0.5, 0.2572], ["H", 0.5, 0.8333, 0.2572], ["H", 0.5, 0.3333, 0.2572], ["H", 0.6667, 0.6667, 0.2572], ["H", 0.8333, 0.0, 0.2572], ["H", 0.6667, 0.1667, 0.2572], ["H", 0.8333, 0.5, 0.2572], ["H", 0.0, 0.8333, 0.2572], ["H", 0.0, 0.3333, 0.2572], ["La", 0.8178, 0.981, 0.7995], ["O", 0.6462, 0.834, 0.6348], ["O", 0.4775, 0.243, 0.8516], ["O", 0.1505, 0.9551, 0.6752], ["O", 0.0611, 0.4906, 0.8567], ["La", 0.4151, 0.008, 0.6826], ["O", 0.6856, 0.5362, 0.8247], ["O", 0.2006, 0.8661, 0.9676], ["O", 0.5401, 0.4725, 0.8814], ["P", 0.1424, 0.0645, 0.6557], ["O", 0.2296, 0.6024, 0.8999], ["O", 0.4231, 0.8433, 0.8555], ["O", 0.6406, 0.8018, 0.7293], ["O", 0.723, 0.7276, 0.7883], ["P", 0.2969, 0.8233, 0.8374], ["O", 0.5169, 0.8688, 0.9207], ["O", 0.1556, 0.3972, 0.7222], ["O", 0.5047, 0.6272, 0.8235], ["O", 0.4784, 0.2804, 0.6784], ["O", 0.2085, 0.8291, 0.7217], ["O", 0.3253, 0.2248, 0.8933], ["O", 0.2247, 0.3157, 0.7679], ["O", 0.6687, 0.3448, 0.6377], ["P", 0.99, 0.3377, 0.6466], ["O", 0.5207, 0.4773, 0.783], ["O", 0.8356, 0.1663, 0.9628], ["O", 0.5106, 0.6403, 0.9249], ["O", 0.3726, 0.6685, 0.6352], ["P", 0.6357, 0.9299, 0.7423], ["La", 0.1246, 0.1812, 0.9292], ["P", 0.2761, 0.4453, 0.7438], ["P", 0.6086, 0.5966, 0.8058], ["O", 0.4721, 0.0126, 0.9651], ["La", 0.2146, 0.0569, 0.8531], ["O", 0.8921, 0.5377, 0.9038], ["P", 0.4859, 0.3096, 0.882], ["O", 0.1675, 0.8031, 0.8568], ["O", 0.8624, 0.197, 0.6336], ["La", 0.6774, 0.5951, 0.7368], ["O", 0.3363, 0.959, 0.8181], ["La", 0.8006, 0.289, 0.9274], ["O", 0.4889, 0.0218, 0.6347], ["La", 0.9813, 0.6892, 0.6691], ["O", 0.9952, 0.0139, 0.8847], ["O", 0.0111, 0.574, 0.7182], ["La", 0.6729, 0.5407, 0.9308], ["O", 0.1349, 0.3513, 0.6332], ["La", 0.3371, 0.4076, 0.6758], ["O", 0.1346, 0.176, 0.674], ["La", 0.5082, 0.6973, 0.8752], ["P", 0.8721, 0.8897, 0.8669], ["O", 0.3277, 0.1418, 0.7704], ["O", 0.9848, 0.3939, 0.7823], ["O", 0.9369, 0.7547, 0.723], ["O", 0.7967, 0.7466, 0.8842], ["La", 0.9016, 0.5975, 0.8538], ["P", 0.5143, 0.7503, 0.6562], ["O", 0.6802, 0.3425, 0.9631], ["P", 0.2091, 0.1678, 0.7816], ["O", 0.1768, 0.3382, 0.9642], ["O", 0.5351, 0.6454, 0.6743], ["La", 0.581, 0.2922, 0.7963], ["P", 0.5084, 0.7609, 0.9425], ["O", 0.4112, 0.4622, 0.7283], ["O", 0.8217, 0.3845, 0.8239], ["O", 0.6767, 0.2311, 0.686], ["O", 0.0024, 0.4979, 0.9625], ["O", 0.507, 0.4826, 0.9658], ["O", 0.0155, 0.008, 0.9633], ["P", 0.8763, 0.299, 0.806], ["O", 0.2613, 0.4444, 0.8652], ["O", 0.9513, 0.8709, 0.8399], ["O", 0.3292, 0.1403, 0.9646], ["O", 0.5195, 0.9635, 0.7297], ["O", 0.6411, 0.8233, 0.964], ["O", 0.9906, 0.3495, 0.6784], ["O", 0.0539, 0.051, 0.7776], ["O", 0.7078, 0.3944, 0.7535], ["O", 0.7366, 0.1734, 0.7928], ["P", 0.0537, 0.7198, 0.7336], ["O", 0.282, 0.1351, 0.6351], ["La", 0.8651, 0.3245, 0.7303], ["O", 0.3663, 0.6959, 0.9626], ["O", 0.4549, 0.4546, 0.6328], ["P", 0.6402, 0.3398, 0.6721], ["O", 0.8595, 0.6758, 0.9634], ["O", 0.0694, 0.7169, 0.7665], ["O", 0.2371, 0.2169, 0.8141], ["O", 0.5878, 0.29, 0.903], ["La", 0.0985, 0.6797, 0.9289], ["P", 0.3322, 0.0043, 0.9526], ["O", 0.7328, 0.4903, 0.6853], ["O", 0.1582, 0.7997, 0.6337], ["O", 0.7549, 0.9201, 0.855], ["La", 0.2134, 0.4541, 0.8135], ["O", 0.787, 0.0663, 0.7428], ["O", 0.2498, 0.6974, 0.8154], ["O", 0.3029, 0.5721, 0.7636], ["O", 0.5836, 0.8909, 0.7751], ["O", 0.9543, 0.2317, 0.8228], ["O", 0.4898, 0.8474, 0.6757], ["La", 0.3296, 0.8351, 0.7685], ["O", 0.988, 0.4736, 0.633], ["P", 0.1441, 0.465, 0.8812], ["O", 0.0419, 0.3361, 0.9008], ["O", 0.2987, 0.9749, 0.9211], ["O", 0.8325, 0.6709, 0.634], ["O", 0.0093, 0.9953, 0.6344]]}, "definitions": "The barrier for holes is the channel's valence edge less the insulator's, and that for electrons is the insulator's conduction edge less the channel's. By our own rule, the glass's valence edge passes over one filled level for every 20 anions, which in oxides usually puts it 0.2 to 0.7 eV under the highest, and with nitrogen can put it further. Its conduction edge passes over up to as many empty levels that are spread over fewer than ten atoms.", "run_times": ["r²SCAN and HSE06 on the channel's crystal (8 atoms): 8 s on 16 vCPUs (Intel Xeon).", "melt, quench and vibrations of the glass with PET-MAD, 6 runs (102 atoms): 2,076 to 2,611 s each on 4 vCPUs (AMD EPYC).", "r²SCAN relaxation of the glass in the DFT code, 6 runs (102 atoms): 250 to 768 s each on 16 vCPUs (AMD EPYC, Intel Xeon).", "levels of the glass in the DFT code, once with HSE06 and twice with dielectric-dependent PBE0, 6 runs (102 atoms): 249 to 305 s each on 16 vCPUs (AMD EPYC).", "melt and quench of the insulator on the channel with PET-MAD, 10 runs (276 atoms): 1,355 to 2,078 s each on 16 vCPUs (AMD EPYC).", "r²SCAN relaxation of the stack in the DFT code, 10 runs (372 atoms): 256 to 1,063 s each on 16 vCPUs (AMD EPYC, Intel Xeon)."]}